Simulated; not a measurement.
{"formula": "Ta2PdS6", "space_group": "C2/m", "property": "one free layer's structure and bands, and the energy to peel it off the crystal", "method": {"name": "r²SCAN+rVV10", "program": "dft", "known_error": "In our tests its exfoliation energies lay within the wide scatter of measurements for three crystals and 35% under the one measurement for a fourth, and of gapless layers only graphene has been compared, whose work function it put 0.3 eV too low."}, "notes": ["The layer's values leave out spin–orbit coupling.", "The shortest contact between the crystal's layers is S–S.", "The layer was relaxed with about 14 Å of vacuum between its images, keeping its symmetry, and wasn't tested for distortions or unstable vibrations. Its cell is converged to about 0.3% by its stress, with any steps made between relaxations in fixed cells.", "The space group and the ground state are the bulk crystal's, as are the sizes of the errors in the later notes, though their warnings about the method hold for the layer too."], "caution": "Some of these results are doubtful; see the notes after them.", "values": {"exfoliation_energy_meV_per_Å2": 22.2, "exfoliation_energy_meV_per_atom": 74, "layer_band_gap_eV": 0.0, "layer_states_at_fermi_level_per_eV_per_atom": 0.08, "layer_band_overlap_eV": 0.06, "layer_work_function_eV": 5.69, "layer_magnetic_order": "none", "layer_thickness_between_outermost_nuclei_Å": 3.63, "layer_strain_when_freed_percent": {"least": -0.4, "greatest": -0.1}, "layer_spacing_in_the_crystal_Å": 5.85, "shortest_contact_between_layers_Å": 3.4}, "structure": {"free_layer": {"layer_group_in_its_standard_setting": "c2/m11", "cell": {"a": 3.276, "b": 9.257, "gamma": 100.19}, "columns": ["element", "x", "y", "height_Å"], "atoms": [["Pd", 0.0, 0.0, 0.0], ["Ta", 0.3491, 0.6981, -0.453], ["Ta", 0.6509, 0.3019, 0.453], ["S", 0.9192, 0.8385, -1.813], ["S", 0.7576, 0.5151, -1.288], ["S", 0.1083, 0.2166, -1.256], ["S", 0.8917, 0.7834, 1.256], ["S", 0.2424, 0.4849, 1.288], ["S", 0.0808, 0.1615, 1.813]], "relaxed_in": "r²SCAN+rVV10"}, "bulk_crystal": {"cell": {"a": 11.893, "b": 3.279, "c": 9.992, "beta": 115.71}, "sites": [["Pd", "2a", 0, 0, 0], ["Ta", "4i", 0.3151, 0, 0.7059], ["S", "4i", 0.0128, 0, 0.241], ["S", "4i", 0.2172, 0, 0.1277], ["S", "4i", 0.3397, 0, 0.4592]], "relaxed_in": "r²SCAN+rVV10", "starting_structure": "a measured one from the Crystallography Open Database"}}, "ground_state": {"method": "r²SCAN+rVV10", "program": "dft", "energy_above_hull_meV_per_atom": 0, "magnetic_order": "none"}, "notes_on_the_results": {"notes": ["The layer's bands overlap only slightly, and the method makes gaps too narrow, so the real layer may have one.", "The remaining notes are on the crystal's structure and ground state.", "The ground state's bands, in r²SCAN+rVV10, touch or overlap only slightly, and that functional can close a real gap."]}, "run_times": {"this_property": ["r²SCAN+rVV10 single point, 12 runs (9 atoms): from 8 s (102 k-points, cell with vacuum) to 1.7 min (102 k-points, spin-polarised, cell with vacuum) on 16 vCPUs, summing to 7.7 min.", "r²SCAN+rVV10 relaxation in a fixed cell, 4 runs (9 atoms, 102 k-points, cell with vacuum): from 26 s (4 steps) to 70 s (5 steps) on 16 vCPUs (AMD EPYC), summing to 2.7 min.", "r²SCAN+rVV10 single point with band energies, 2 runs (9 atoms, 102 k-points, cell with vacuum): 11 s (bands at 38 k-points) and 19 s (bands at 114 k-points) on 16 vCPUs (AMD EPYC).", "Together these used 2.9 vCPU-hours."]}}